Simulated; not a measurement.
{"formula": "Eu2(AsO4)(CO3)", "space_group": "P-1", "property": "orbital make-up of the electronic states", "method": {"name": "r²SCAN, with Löwdin's projections of the states", "program": "our DFT code", "known_error": "In our tests on 61 crystals, our DFT code and VASP agreed within 0.05 eV on a centre and 1 point on a share nine times in ten, but another choice of orbitals often changes a share by 10 to 60% of itself, and typically moves a centre by 0.1 eV, or by 0.3 for an early metal's d and 0.7 for a metal's p."}, "notes": ["Our DFT code projects the states on free atoms' orbitals, made orthogonal by Löwdin's method, and our own script averages over energy, so counts and shares are approximate.", "A shell's centre is the mean energy of the middle 80% of its filled states, over all its element's atoms, and its marks are the means around their 10% and 90% points. Its count includes its share of the bonds, so a formally empty shell has one too.", "What a shell has below the lowest energy that is counted, as in the 2s bands of N, O and F, is left out, so its count can be short.", "Energies are from the Fermi level, and states are counted down to −12 eV, or −17 for As 4s. A shell may have gaps between its marks, so its centre is a mean and needn't be a level. Weight in a distant band can pull a mark far out, and the centre too.", "Densities of states are of both spins, and are converged to about 5%, except beside narrow peaks and in dips. Those at the Fermi level are averaged over about 0.1 eV, so beside a steep edge they take in its tail.", "The rest of the states lies in shells that aren't named, such as most elements' outer s, or in no orbital, as between the atoms. Most metals' empty p shells aren't projected on, so their neighbours' counts and shares take in part of that weight.", "The d shell of Eu is wide enough to take in part of the neighbours' states, so its weight in the filled states and at the Fermi level can be too high.", "These states are calculated without spin–orbit coupling, which would split Eu 4f.", "The remaining notes are on the crystal's structure and ground state.", "r²SCAN can make the volume of a compound of divalent Eu 5% too small. It also binds trivalent Eu too weakly, by about 0.6 eV for each Eu atom beyond its usual error, in our test against measurement.", "r²SCAN can choose the wrong magnetic order in a metal."], "caution": "The crystal's structure or ground state is in some doubt; see the notes after the results.", "values": {"filled_shells": {"Eu 5d": {"electrons_per_atom": 0.9, "centre_eV": -5.42, "lower_mark_eV": -8.7, "upper_mark_eV": -3.2}, "Eu 4f": {"electrons_per_atom": 6.5, "centre_eV": -0.71, "lower_mark_eV": -1.1, "upper_mark_eV": -0.3}, "C 2p": {"electrons_per_atom": 1.4, "centre_eV": -7.65, "lower_mark_eV": -8.1, "upper_mark_eV": -6.6}, "As 4s": {"electrons_per_atom": 0.5, "centre_eV": -10.53, "lower_mark_eV": -10.7, "upper_mark_eV": -10.1}, "As 4p": {"electrons_per_atom": 1.2, "centre_eV": -7.06, "lower_mark_eV": -7.6, "upper_mark_eV": -6.2}, "O 2p": {"electrons_per_atom": 4.8, "centre_eV": -4.78, "lower_mark_eV": -8.3, "upper_mark_eV": -2.8}}, "states_at_the_fermi_level_per_eV_per_atom": 0.93, "mean_states_per_eV_per_atom_in_ranges_from_the_fermi_level": {"−1.5 to 0 eV": 0.79, "−0.3 to 0 eV": 0.29, "0 to 0.3 eV": 0.32, "0 to 1.5 eV": 0.063}, "shares_at_the_fermi_level_percent": {"Eu 4f": 96, "O 2p": 3, "the rest": 1}, "states_at_the_fermi_level_per_eV_per_atom_of_its_element": {"Eu 5d": 0.023, "Eu 4f": 4.91, "C 2p": 0.01, "As 4s": 0.003, "As 4p": 0.007, "O 2p": 0.04}}, "structure": {"cell": {"a": 6.736, "b": 6.777, "c": 7.032, "alpha": 95.16, "beta": 117.22, "gamma": 91.21}, "sites": [["Eu", "2i", 0.2031, 0.3634, 0.2973], ["Eu", "2i", 0.2538, 0.1047, 0.7983], ["C", "2i", 0.3262, 0.5983, 0.77], ["As", "2i", 0.2516, 0.8508, 0.2745], ["O", "2i", -0.011, 0.2804, 0.9061], ["O", "2i", 0.1597, 0.0246, 0.4018], ["O", "2i", 0.1908, 0.7316, 0.7621], ["O", "2i", 0.2411, 0.4243, 0.665], ["O", "2i", 0.4077, 0.6893, 0.4371], ["O", "2i", 0.3793, 0.9763, 0.161], ["O", "2i", 0.4618, 0.3651, 0.124]], "relaxed_in": "r²SCAN", "starting_structure": "a guess, made by putting other elements into another crystal's structure, and relaxing or resizing it with learned potentials"}, "ground_state": {"method": "r²SCAN", "program": "our DFT code", "energy_above_hull_meV_per_atom": 0, "magnetic_order": "ferromagnetic", "kind_of_order_is_decided_in_this_method": false}, "notes_on_the_results": {"notes": ["Within 1.5 eV of the Fermi level the density of states, per eV and atom and averaged over about 0.1 eV, is highest (2.49) at −0.50 eV. It stays above half of that from −0.62 to −0.43 eV. Within 1.5 eV of the Fermi level it is lowest (0.000) at +1.30 eV.", "The remaining notes are on the crystal's structure and ground state.", "Its Eu has a moment of about 6 μB, which marks it as trivalent, or nearly so. The real trivalent ion has no moment in its ground state, since its orbital moment, which is left out here, cancels its spin. r²SCAN also puts its one empty majority-spin 4f level at or just above the Fermi level, which closes any real gap or makes it far too narrow.", "The magnetic order is undecided, since the lowest states are too close to rank with confidence.", "The ground state's Fermi level lies less than 0.1 eV above a gap of about 0.4 eV, with 2 electrons between them for every 22 atoms, and less than 0.1 eV below a gap of about 2.3 eV, with 2 holes between them for every 22 atoms. r²SCAN puts europium's filled 4f states too high, which often closes a gap, and then makes its magnetic order unreliable. In that functional the crystal's electrons nearly fill whole bands, so the real one may well be a semiconductor."]}, "run_times": {"this_property": ["Our DFT code, r²SCAN single point with density of states, with its SCF unconverged (22 atoms, 6×6×6 k-mesh, 1,210-point k-mesh for the density of states, spin-polarised): 5.7 min on 16 vCPUs (AMD EPYC).", "Our DFT code, r²SCAN single point with density of states (22 atoms, 6×6×6 k-mesh, 1,210-point k-mesh for the density of states, spin-polarised): 19 min on 32 vCPUs (Intel Xeon).", "Together these used 12 vCPU-hours."]}}